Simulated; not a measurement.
{"formula": "V2Pd8Cu", "space_group": "Immm", "property": "relaxed structure and formation energy", "method": {"name": "r²SCAN", "program": "dft", "known_error": "On magnetic metals in our tests, it missed measured formation enthalpies by 0.08 eV per atom and volumes by 2% on average. Its competing phases and elements may have used any of our builds. Put on one zero, their energies agreed within 0.13 meV per atom in nine of ten, but about one magnetic run in fifty ended in another state."}, "notes": ["A learned potential took the relaxation's first steps, and DFT finished it. No distortion of lower symmetry was looked for, except any that an order of spins or orbitals brings, so the crystal may be unstable against one.", "The hull is built from a list of measured and predicted phases of these elements, in the same method. Most of those were relaxed by a learned potential and then loosely by DFT, which in a few left the potential's cell as it was.", "In our tests the cohesive energies of 22 transition metals missed by 0.4 eV per atom on average, and a compound carries its elements' errors in proportion.", "The states at the Fermi level are averaged over about 0.1 eV.", "A label such as Pd1 counts that element's sites, in the structure's order.", "The formation energy is relative to bcc V, fcc Pd (ferromagnetic in r²SCAN, unlike the real metal; the moments lower that metal by about 10 meV per Pd atom) and fcc Cu.", "Our list of phases has no other structure of this formula, so none was compared.", "A non-collinear magnetic order, of which none was calculated, may be lower.", "r²SCAN can give a metal moments that are too large, or that the real one lacks, and can choose the wrong order."], "structure": {"cell": {"a": 4.108, "b": 7.18, "c": 11}, "sites": [["V", "4i", 0, 0, 0.1999], ["Pd", "4g", 0, 0.1857, 0], ["Pd", "4j", 0.5, 0, 0.3571], ["Pd", "8l", 0, 0.2803, 0.3415], ["Cu", "2c", 0.5, 0.5, 0]], "relaxed_in": "r²SCAN", "before_relaxation": {"source": "a calculated one from the Alexandria database", "space_group": "Immm", "cell": {"a": 4.126, "b": 7.263, "c": 11.108}, "sites": [["V", "4i", 0, 0, 0.2002], ["Pd", "4g", 0, 0.1844, 0], ["Pd", "4j", 0.5, 0, 0.3567], ["Pd", "8l", 0, 0.281, 0.341], ["Cu", "2c", 0.5, 0.5, 0]]}}, "values": {"formation_energy_eV_per_atom": -0.158, "energy_above_hull_meV_per_atom": 77, "cohesive_energy_eV_per_atom": 4.34, "band_gap_eV": 0.0, "states_at_fermi_level_per_eV_per_atom": 0.52, "unenhanced_sommerfeld_coefficient_mJ_per_K2_per_mol_of_atoms": 1.23, "density_g_per_cm3": 10.41, "volume_Å3_per_atom": 14.75, "magnetic_order": "antiferromagnetic", "kind_of_order_is_decided_in_this_method": true, "net_moment_μB_per_formula_unit": 0.0, "dimensions_of_bonding": 3, "is_polar": false, "nearest_neighbours_Å": {"V–Pd": 2.54, "Pd–Cu": 2.59}, "neighbours": {"V": "10 Pd at 2.54 to 2.69 Å", "Pd1": "2 V at 2.57 Å, 7 Pd (1 at 2.67, 4 at 2.71 and 2 at 2.75 Å) and 2 Cu at 3.05 Å", "Pd2": "2 Cu at 2.59 Å, 2 V at 2.69 Å and 8 Pd (2 at 2.69, 2 at 2.75 and 4 at 2.88 Å)", "Pd3": "3 V (1 at 2.54 and 2 at 2.63 Å), 1 Cu at 2.66 Å and 8 Pd at 2.69 to 3.16 Å", "Cu": "12 Pd (4 at 2.59, 4 at 2.66 and 4 at 3.05 Å)"}, "shortest_distances_of_other_pairs_Å": {"V–Cu": 3.3}, "lowest_mixture_of_other_formulas": [{"formula": "VPd3", "space_group": "I4/mmm", "share_of_atoms": 0.545, "formation_energy_eV_per_atom": -0.278, "structure_is_from": "the Materials Project"}, {"formula": "VPd5", "space_group": "Cmmm", "share_of_atoms": 0.273, "formation_energy_eV_per_atom": -0.224, "structure_is_from": "Alexandria"}, {"formula": "PdCu", "space_group": "Pm-3m", "share_of_atoms": 0.182, "formation_energy_eV_per_atom": -0.124, "structure_is_from": "the Materials Project"}], "energy_above_that_mixture_meV_per_atom": 77}, "run_times": {"relaxation_and_ground_state": ["The learned potential PET-OMat, first guess at the structure, which DFT may not use (11 atoms): 12 s on 4 vCPUs (AMD EPYC).", "r²SCAN single point, 5 runs (11 atoms): from 15 s (288 k-points, light settings) to 50 s (288 k-points, spin-polarised, light settings) on 4 vCPUs (Intel Xeon), summing to 2.7 min.", "r²SCAN single point, 19 runs (spin-polarised): from 18 s (22 atoms, 144 k-points, light settings) to 3.9 min (44 atoms, 144 k-points) on 16 vCPUs, summing to 17 min.", "r²SCAN relaxation, 6 runs (spin-polarised): from 34 s (11 atoms, 288 k-points, 6 steps) to 2.5 min (44 atoms, 72 k-points, 5 steps) on 16 vCPUs (Intel Xeon), summing to 8.2 min.", "r²SCAN single point with band energies (22 atoms, 288 k-points, bands at 201 k-points, spin-polarised): 4.8 min on 16 vCPUs (Intel Xeon).", "Together these used 8.1 vCPU-hours."]}}